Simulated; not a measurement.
{"material": "P6₃/mmc PtSn(10-10) on P6/mmm YSi₂(10-11)", "family": "joints between two conductors", "design": {"substrate": "YSi2 P6/mmm", "film": "PtSn", "fit": 1}, "method": "One abrupt interface between two stoichiometric slabs in vacuum, at 0 K, with the film strained to the substrate. Each crystal was relaxed beforehand in r²SCAN+rVV10 in VASP. The learned potential PET-MAD ranked its faces and endings, and with D3 chose the arrangement, and but for a ferromagnet set the film's thinning and inner displacements and each slab's far face, which DFT holds as they are. r²SCAN+rVV10 in our DFT code (PAW, 480 eV, dipole correction) relaxed up to 6 Å on each side of the interface, and the same atoms of each slab alone, for up to three pairs of endings. The values are those of the pair with the highest work of separation less what its two cuts cost in the potential.", "check_against_measurements": {"summary": "The works were compared with published values for 30 pairs. The 6 pairs of solid elements, whose values rest on estimated surface energies, were 0.27 J/m² off (root mean square), but the 24 of a metal on a carbide, nitride or boride, mostly measured as liquid drops and then raised by 28% (the median by which the solid metals' calculated surface energies exceed their liquids' measured surface tensions), were 1.3 J/m² too high on average, and their differences hardly beat predicting none (1.15 against 1.26 J/m²). The work functions of 41 faces, nearly all of elements, were 0.31 eV off, and 0.11 eV too low on average. Works between other compounds, and the distance, are unchecked. About a fifth of the library was added after this comparison: most of its magnets, ordered alloys and semimetals, every crystal of over 24 atoms, and those with Pr, Nd or a noble gas.", "properties": {"work of separation": {"bar": "missed, with an error in a change of 1.18 J/m², against a bar of 0.45 and 1.44 for predicting no change", "least_change_taken_as_resolved": "1.45 J/m²"}, "contact potential": {"bar": "missed, with an error in a change of 0.41 eV, against a bar of 0.30 and 0.82 for predicting no change", "least_change_taken_as_resolved": "0.45 eV"}}}, "warnings": ["Nothing tests whether the two crystals would react, or whether this interface could be grown. Other faces, endings or oxygen contents can give very different values."], "substrate": {"formula": "YSi2", "space_group": "P6/mmm", "lattice_lengths_A": [4.067, 4.067, 3.975], "face": "(10-11)", "cells_in_the_ending": 1, "outer_planes_before_relaxing": "Si, Y at 0.4 Å, Si at 0.9 Å, Si at 2.6 Å", "bare_work_function_eV": 4.15}, "film": {"formula": "PtSn", "space_group": "P6_3/mmc", "lattice_lengths_A": [4.128, 4.128, 5.466], "face": "(10-10)", "cells_in_the_ending": 1, "outer_planes_before_relaxing": "Sn, Pt₂ at 1.2 Å, Sn at 2.4 Å", "bare_work_function_eV": 4.55}, "fit": "2 cells of PtSn(10-10) on 2 of YSi₂(10-11), with [1-210] along [1-210], in 43.2 Å² and 62 atoms; the film is strained by −1.5% and −2.8% in the plane and +2.5% along its normal", "values": {"work_of_separation_J_per_m2": 1.55, "shortest_distance_across_A": 2.43, "contact_potential_eV": 0.4}, "standard_errors": {}, "definitions": {"work_of_separation_J_per_m2": "The energy to part the interface into two relaxed slabs, with the film still strained.", "shortest_distance_across_A": "The shortest distance between an atom of the substrate and one of the film.", "contact_potential_eV": "The film's work function less the substrate's, on the bare faces that join."}, "search": ["the learned potential PET-MAD, with D3's dispersion, relaxed 32 placings, and has a work of separation of 1.56 J/m² for this one", "YSi₂ ends, before relaxing and in one cell of its face, in Si, Y at 0.4 Å, Si at 0.9 Å, Si at 2.6 Å", "PtSn ends, before relaxing and in one cell of its face, in Sn, Pt₂ at 1.2 Å, Sn at 2.4 Å"], "other_endings": [], "bonding": "shortest distance across 2.43 Å (Pt–Si, the film's atom first); contacts within 1.17 times their covalent radii and 0.7 Å of both atoms' shortest: Pt–Si 4.6 per nm² at 2.43–2.44 Å, Sn–Si 4.6 per nm² at 2.62–2.86 Å, Sn–Y 6.9 per nm² at 3.05–3.25 Å, Pt–Y 2.3 per nm² at 3.49 Å", "structure": {"cell_A": [[4.067, 0.0, 0.0], [0.0, 10.622, 0.0], [0.0, 0.0, 40.32]], "symbols": "Si Y Si Si Y Si Si Y Si Si Y Si Si Y Si Si Y Si Si Y Si Si Y Si Si Y Si Si Y Si Sn Pt Pt Sn Sn Pt Pt Sn Sn Pt Pt Sn Sn Pt Pt Sn Sn Pt Pt Sn Sn Pt Pt Sn Sn Pt Pt Sn Sn Pt Pt Sn", "substrate_atoms": 30, "positions_from_the_learned_potential_A": [[2.03, 3.54, 6.92], [4.06, 1.39, 7.63], [0.0, 4.45, 7.74], [2.03, 0.49, 9.69], [2.04, 3.59, 10.1], [0.0, 1.32, 10.54], [4.07, 2.91, 12.28], [2.03, 0.64, 12.72], [2.03, 3.68, 13.16], [2.03, 5.28, 14.85], [4.06, 2.97, 15.39], [2.03, 0.79, 15.89], [2.02, 2.4, 17.77], [4.06, 10.52, 17.94], [4.06, 3.46, 19.04], [0.0, 8.85, 6.92], [2.03, 6.7, 7.63], [2.04, 9.76, 7.74], [0.0, 5.81, 9.69], [0.0, 8.9, 10.1], [2.04, 6.63, 10.54], [2.03, 8.22, 12.28], [4.07, 5.95, 12.72], [0.0, 9.0, 13.16], [4.07, 10.6, 14.91], [2.03, 8.31, 15.28], [4.06, 6.05, 15.7], [4.06, 7.56, 17.46], [2.03, 5.29, 17.75], [2.03, 8.39, 18.37], [4.06, 3.79, 33.4], [2.02, 5.14, 32.25], [2.02, 2.45, 32.24], [4.06, 1.14, 31.03], [2.02, 3.79, 29.89], [4.06, 5.12, 28.64], [4.06, 2.46, 28.65], [2.02, 1.14, 27.4], [4.06, 3.79, 26.26], [2.02, 5.1, 24.98], [2.02, 2.47, 24.98], [4.06, 1.19, 23.74], [2.02, 3.85, 22.5], [4.06, 5.1, 20.93], [4.06, 2.47, 21.25], [2.03, 1.0, 20.24], [4.06, 9.1, 33.4], [2.02, 10.45, 32.25], [2.02, 7.76, 32.24], [4.06, 6.45, 31.03], [2.02, 9.11, 29.89], [4.06, 10.43, 28.64], [4.06, 7.77, 28.65], [2.02, 6.45, 27.4], [4.06, 9.1, 26.26], [2.02, 10.45, 25.04], [2.02, 7.77, 25.03], [4.06, 6.36, 23.82], [2.03, 9.18, 22.7], [4.06, 10.4, 21.4], [4.06, 7.78, 21.66], [2.03, 6.75, 20.42]], "relaxed_positions_A": [[2.03, 3.54, 6.92], [4.06, 1.39, 7.63], [0.0, 4.45, 7.74], [2.03, 0.49, 9.69], [2.04, 3.59, 10.1], [0.0, 1.32, 10.54], [4.07, 2.91, 12.28], [2.03, 0.64, 12.72], [2.03, 3.68, 13.16], [2.03, 5.29, 14.86], [4.06, 2.99, 15.31], [2.03, 0.85, 15.99], [2.03, 2.42, 17.84], [4.06, 10.6, 17.98], [4.06, 3.42, 19.08], [0.0, 8.85, 6.92], [2.03, 6.7, 7.63], [2.04, 9.76, 7.74], [0.0, 5.81, 9.69], [0.0, 8.9, 10.1], [2.04, 6.63, 10.54], [2.03, 8.22, 12.28], [4.07, 5.95, 12.72], [0.0, 9.0, 13.16], [4.06, 10.58, 14.91], [2.03, 8.3, 15.25], [4.06, 6.03, 15.73], [4.06, 7.61, 17.43], [2.03, 5.35, 17.77], [2.03, 8.4, 18.43], [4.06, 3.81, 33.49], [2.02, 5.16, 32.33], [2.02, 2.47, 32.33], [4.06, 1.15, 31.12], [2.02, 3.81, 29.98], [4.06, 5.14, 28.73], [4.06, 2.48, 28.73], [2.03, 1.15, 27.49], [4.06, 3.81, 26.34], [2.03, 5.11, 25.04], [2.03, 2.5, 25.06], [4.06, 1.2, 23.8], [2.03, 3.89, 22.51], [4.06, 5.1, 20.84], [4.06, 2.47, 21.33], [2.03, 0.99, 20.31], [4.06, 9.12, 33.49], [2.02, 10.47, 32.33], [2.02, 7.78, 32.33], [4.06, 6.46, 31.12], [2.02, 9.12, 29.98], [4.06, 10.45, 28.73], [4.06, 7.79, 28.73], [2.03, 6.46, 27.49], [4.06, 9.12, 26.34], [2.03, 10.47, 25.11], [2.03, 7.79, 25.13], [4.06, 6.4, 23.93], [2.03, 9.18, 22.76], [4.06, 10.4, 21.47], [4.06, 7.76, 21.75], [2.03, 6.76, 20.48]], "largest_force_eV_per_A": 0.028}, "run_times": ["structure search with the learned potential PET-MAD and D3 (62 atoms): 157 s on 16 vCPUs (Intel Xeon).", "r²SCAN+rVV10 relaxation of a slab in our DFT code, 3 runs (30 to 62 atoms): 34 to 66 s each on 16 vCPUs (AMD EPYC, Intel Xeon).", "r²SCAN+rVV10 single point of a slab in our DFT code, 3 runs (30 to 62 atoms): 17 to 154 s each on 16 vCPUs (AMD EPYC, Intel Xeon)."]}